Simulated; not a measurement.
{"formula": "Si3N4", "space_group": "P31c", "property": "point defect", "of": {"defect": "Mn on Si's site", "site": ["Si", "6c", 0.082, 0.5125, 0]}, "method": {"name": "r²SCAN supercell at one k-point, searched from several starting structures in PBEsol, relaxed in VASP, given its energies by single points in our DFT code, corrected for its size, and set against HSE06's band edges, with VASP's changes of energy in a larger supercell of 168 atoms", "program": "VASP 6.6.1 for the supercells' structures, with our DFT code for their energies, our DFT code for the band edges and the permittivity, and pydefect 0.10.1 for the correction", "known_error": "Twenty-nine levels of Ti to Cu, nearly all in tetrahedral semiconductors, were 0.2 eV from measured ones on average, but both in gaps of over 3.5 eV were 0.8 too high; formation energies were 0.5 eV off for Schottky and Frenkel pairs, nearly all in halides, and a like calculation of neutral oxygen vacancies was 0.8 eV off; those tests had no larger supercell. This method failed a later check on 3d metals on a host atom's site, though it would have passed without the cases in Ge. It missed 8 of 35 measured levels, and we allowed at most a fifth. With each missed one put at a band edge, it was off by 19% of the gap on average, and a guess of mid-gap by 23%. That leaves out 10 more, which it hadn't been run for. Of the 19 in hosts other than Ge it missed 1, and was off by 10%, against that guess's 24%. All those tests but the oxygen vacancies' had VASP's energies for the supercells, and not our DFT code's. The cells weren't relaxed again in our DFT code, which would usually change the energies only slightly. A capture's relaxation and emission peak are more sensitive to that."}, "notes": ["The remaining notes are on the crystal's structure and ground state.", "The gap in r²SCAN is typically 20 to 30% too narrow, by our tests."], "caution": "Some of these results are doubtful; see the notes after them.", "values": {"host_band_gap_eV": 6.13, "stable_charges": [1, 0, -1, -2], "further_charges_may_be_stable": true, "transition_levels": [{"charges": "+1/0", "above_valence_band_eV": 1.44, "below_conduction_band_eV": 4.7}, {"charges": "0/-1", "above_valence_band_eV": 2.41, "below_conduction_band_eV": 3.72}, {"charges": "-1/-2", "above_valence_band_eV": 3.72, "below_conduction_band_eV": 2.42}], "formation_energy_with_fermi_level_at_valence_band_top_eV": {"+1": 1.15, "0": 2.59, "-1": 5.0, "-2": 8.72, "-3": 15.5}, "formation_energy_with_fermi_level_in_mid_gap_eV": 1.93, "growth_for_these_energies": {"favours_the_defect": "most", "chemical_potentials_from_elements_at_0_K_eV": {"Mn": -0.51, "Si": -1.61}, "in_equilibrium_with": ["N₂ gas at 1000 K and 1 bar", "solid MnSiN₂ from our own calculations"]}, "unpaired_electrons": {"+1": 2, "0": 3, "-1": 4, "-2": 5}, "capture_of_a_carrier": {"charge_before": -2, "captures": "hole", "zero_phonon_line_eV": 3.72, "relaxation_energy_eV": 0.8, "mean_phonon_energy_meV": 92, "huang_rhys_factor": 8.7, "classical_barrier_to_nonradiative_capture_eV": 2.65, "emission_peak_if_radiative_eV": 2.92, "emission_width_at_300_K_eV": 0.66}}, "structure": {"cell": {"a": 7.752, "c": 5.62}, "sites": [["Si", "6c", 0.082, 0.5125, 0], ["Si", "6c", 0.0863, 0.8329, 0.2921], ["N", "2a", 0, 0, 0.2927], ["N", "2b", "1/3", "2/3", 0.9444], ["N", "6c", 0.0034, 0.6852, 0.0386], ["N", "6c", 0.0455, 0.3902, 0.2727]], "relaxed_in": "r²SCAN", "starting_structure": "a calculated one from the Materials Project"}, "ground_state": {"method": "r²SCAN", "program": "our DFT code", "energy_above_hull_meV_per_atom": 0, "magnetic_order": "none"}, "notes_on_the_results": {"notes": ["Charges from +3 to −3 were calculated, in a supercell of 84 atoms whose images lie 9.6 Å apart. There, at one mean-value k-point, away from Γ, VASP relaxed 104 defect structures with PBEsol, and then, with r²SCAN, the best at each charge that the defect held. A relaxation stops, often at its first step in the second functional, once it is predicted to gain under 4 meV more in the first or 8 meV in the second, and that gain is counted. One that runs out of steps may have up to 50 meV left. The size correction (after Kumagai and Oba) uses a static permittivity of 7.6 to 7.8 by axis. Each of two sites of Si had its own search through the charges. The numbers here are for the site Si1, on which the defect costs least in r²SCAN, to within 0.05 eV, at a charge of 0.", "Aligned by the mean electrostatic potential, HSE06's valence-band top lies 0.70 eV below r²SCAN's, and its conduction-band bottom 0.10 eV above r²SCAN's, whose gap is 5.33 eV with the supercell's settings. Unless it is said below, a deep level stays put while those edges move, so its depth changes by that edge's shift.", "The formation energies and levels are from single points in our DFT code with r²SCAN, at the same k-point, on the structures that VASP relaxed: the perfect cell's and the defect's at charges of +3, +1, 0, −1, −2 and −3. The elements' energies are our DFT code's too, as the chemical potentials are. The structures, the spins, the orbitals that decide which states count, the changes in the larger supercell and the relaxation that follows a capture are VASP's. So are r²SCAN's own gap and band edges above, and the energy by which the perfect crystal traps a carrier, which therefore compares only roughly with the energies here. Any other structure's energy is VASP's, plus the two codes' difference at the nearest of those charges.", "With r²SCAN, VASP also relaxed the states that are stable or nearly so in a larger supercell, of 168 atoms whose images lie 13.4 Å apart, and corrected them likewise. That changed their energies by −0.01 eV at +1, −0.01 eV at 0, −0.03 eV at −1 and −0.06 eV at −2. The results include those changes, while the structures, the relaxation that follows a capture and any other state's energy are the first cell's. Counting from the valence-band top, the first cell alone gave (+1/0) at 1.44 eV; (0/−1) at 2.43 eV; (−1/−2) at 3.75 eV.", "At a charge of +1, with two unpaired electrons and 89% of the atoms' spin on one Mn, it has 4 N at 1.77 to 1.83 Å, where Si had 4 N at 1.74 Å. At a charge of 0, with three unpaired electrons and 93% of the atoms' spin on one Mn, it has 4 N at 1.80 to 1.89 Å, where Si had 4 N at 1.74 Å. At a charge of −1, with four unpaired electrons and 94% of the atoms' spin on one Mn, it has 4 N at 1.87 to 1.97 Å, where Si had 4 N at 1.74 Å. At a charge of −2, with five unpaired electrons and 95% of the atoms' spin on one Mn, it has 4 N at 1.96 to 2.02 Å, where Si had 4 N at 1.74 Å.", "At a charge of −2 the defect can capture a hole from the valence-band top, which frees 3.72 eV. The atoms then move, by 1.4 amu^½ Å in mass-weighted distance, and give 0.80 eV to phonons, so the emission peaks at 2.92 eV. Of that relaxation, 0.25 eV is the correction for the cell's size, mostly for the ions' polarisation beyond it. The motion and its forces are only those within the cell. By the forces that set off that motion, the phonons' mean energy is 92 meV, and so the Huang–Rhys factor is 8.7. That makes the band 0.64 eV wide at half its height in the cold, and 0.66 eV at 300 K. The two states' parabolas cross 2.6 eV up, which is the classical barrier to capture without light. Any error in HSE06's gap passes into these energies. Stiff modes rule the phonons' mean energy, so the Huang–Rhys factor is a lower bound. This isn't the light of a transition within Mn's own d or f shells, which wasn't calculated. The hole is taken from its band's edge, though by this method it first traps itself in this crystal, by perhaps 0.29 eV, which would lower the zero-phonon line by as much. In our tests in GaN, this method's emission peaks were 0.15 to 0.9 eV too low.", "Where Mn has a partly filled d or f shell, its levels are less sure, since r²SCAN misplaces such a shell. At a charge of +3 a state with four unpaired electrons lay lowest in PBEsol, but had some of its charge in a band. So the one that was kept, with no unpaired electrons, may be an excited state, and that charge more stable than it seems.", "The levels on the other site are only for information, and are from r²SCAN's energies in the first supercell, counted from HSE06's valence-band top. On Si2 it costs 0.23 eV more in mid-gap, and has (+1/0) at 1.41 eV; (0/−1) at 2.32 eV; (−1/−2) at 3.41 eV.", "With the Fermi level at the valence-band top, the formation energy is 2.51 eV at a charge of +3. By these runs that charge is never stable, and in a larger cell the defect may not keep it.", "N₂ is taken as no richer than at 1000 K and 1 bar, and all else is at 0 K. With the Fermi level less than 1.77 eV below the conduction-band bottom its energy is below zero, so it would form until it had pushed the Fermi level back.", "The size correction reaches 2.4 eV in the first supercell, so the energy at a charge of −3 is less sure. Only the nearest neighbours are listed, so longer bonds may be left out. An element's sites are numbered in the order in which the structure lists them. HSE06 often makes so wide a gap too narrow, by a few tenths of an eV or, in the widest, by over 2 eV, so levels may lie further from one edge or both than is given, and one just inside the true gap may be missed. The edges' error also passes into the formation energies of charged states, and of those with a shallow or localised carrier.", "Another form of this crystal is 3 meV per atom lower, so this one may be unstable to a distortion that this supercell can't hold.", "The functionals r²SCAN and HSE06 agree that this defect can turn positive (a donor level) or negative (an acceptor level), and that it is stable at a charge of +1, 0, −1 and −2. A level counts here however deep it is, and needn't dope the crystal. Further charges may be stable in each. The defect has no settled list of charges in DD-RSH-CAM. Of the levels that can be compared, (+1/0) differs most: r²SCAN and HSE06 put it 23% and 13% of the way up their gaps, and differ by 10% of the gap. Levels that aren't settled in DD-RSH-CAM are left out of this comparison, and the functionals may differ more on those. These results aren't independent: each hybrid starts from r²SCAN's structures and spins and tries no other charge, and r²SCAN takes HSE06's band edges. The programs differ too, since r²SCAN's energies are our DFT code's and a hybrid's are VASP's, which can account for part of any disagreement. In r²SCAN, the two programs put this defect's levels up to 0.03 eV apart, or 0.5% of the gap."]}, "run_times": {"this_property": ["Our DFT code, r²SCAN single point, 8 runs: from 8 s (28 atoms, 36 k-points) to 48 s (84 atoms, 1 k-point, spin-polarised, charged cell) on 4 vCPUs, summing to 4.0 min.", "Our DFT code, HSE06 single point with band energies (28 atoms, 24 k-points, bands at 1 k-point): 51 s on 16 vCPUs (AMD EPYC).", "Our DFT code, r²SCAN single point with band energies (28 atoms, 80 k-points, bands at 4 k-points): 10 s on 4 vCPUs (AMD EPYC).", "Our DFT code, r²SCAN DFPT Γ-point phonons, permittivity and Born charges with their ground state (28 atoms, 36 k-points, further k-points of its own for the field's response): 52 s on 16 vCPUs (AMD EPYC).", "pydefect, finite-size charge corrections, 114 runs: 2 to 4 s each on 4 vCPUs, summing to 4.0 min.", "Its runs, timed or not, include those on the perfect crystal, and any on an element, but not those behind its hull of competing phases."]}}